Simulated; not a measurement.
{"formula": "BiOF", "space_group": "Pbcm", "property": "elastic stiffness", "method": {"name": "r²SCAN, from the stresses under strains of about 1% with the atoms relaxed, at 0 K", "program": "dft", "known_error": "In our tests of r²SCAN on semiconductors and insulators without moments, the bulk modulus was typically 6% from the measured one (167 crystals), and the shear modulus 4%, mostly too high (57)."}, "notes": ["The constants are the independent ones, in Voigt's notation, with x along a and y in the plane of a and b.", "The first three moduli are a polycrystal's, as Hill's means of Reuss's and Voigt's bounds, and they give the sound speeds and the Debye temperature. The hydrostatic bulk modulus is a single crystal's, in the limit of zero pressure. The minimum conductivity is Cahill's estimate of what vibrations alone would carry in the same solid fully disordered, at high temperature, and isn't the crystal's.", "An elastically stable crystal can still have unstable vibrations.", "The values leave out spin–orbit coupling.", "The remaining notes are on the crystal's structure and ground state.", "With spin–orbit coupling a gap in r²SCAN is usually too narrow, so it needn't be nearer the real one than the gap without."], "values": {"bulk_modulus_GPa": 60.5, "shear_modulus_GPa": 30.6, "young_modulus_GPa": 78.5, "poisson_ratio": 0.28, "elastically_stable": true, "elastic_constants_GPa": {"C11": 103, "C12": 36.0, "C13": 42.7, "C22": 109, "C23": 16.9, "C33": 145, "C44": 43.7, "C55": 15.5, "C66": 22.0}, "density_g_per_cm3": 9.16, "hydrostatic_bulk_modulus_GPa": 60.1, "bulk_modulus_bounds_GPa": [60.1, 61.0], "shear_modulus_bounds_GPa": [27.4, 33.7], "universal_anisotropy_index": 1.2, "bulk_over_shear_modulus": 1.98, "young_moduli_along_x_y_z_GPa": [81.6, 96.8, 127], "linear_compressibilities_along_x_y_z_per_TPa": [5.52, 6.63, 4.49], "longitudinal_sound_speed_km_per_s": 3.32, "transverse_sound_speed_km_per_s": 1.83, "mean_sound_speed_km_per_s": 2.04, "debye_temperature_K": 247, "minimum_lattice_thermal_conductivity_W_per_m_K": 0.65}, "measured": ["Measured on BiOF (E0_1 type, P4/nmm): density 9.1 g/cm³.", "Measured on BiOF (zavaritskite, P4/nmm): density 9 g/cm³ (measured specific gravity).", "Measured on BiOF (zavaritskite, P4/nmm): density 9.21 g/cm³ (calculated from X-ray cell)."], "structure": {"cell": {"a": 6.221, "b": 5.353, "c": 5.312}, "sites": [["Bi", "4d", 0.2064, 0.0156, 0.25], ["O", "4c", 0.9963, 0.25, 0], ["F", "4d", 0.3505, 0.4519, 0.25]], "relaxed_in": "r²SCAN", "starting_structure": "a calculated one from the Alexandria database"}, "ground_state": {"method": "r²SCAN", "program": "dft", "energy_above_hull_meV_per_atom": 0, "magnetic_order": "none"}, "notes_on_the_results": {"notes": ["The remaining notes are on the crystal's structure and ground state.", "The crystal's relaxation began in space group P2_1/c with 12 atoms in the primitive cell, and ended within 0.03 Å of the higher symmetry of space group Pbcm.", "Without spin–orbit coupling, a wide gap in r²SCAN of an oxide of Bi is typically within about 10% of the measured edge of absorption."]}, "run_times": {"this_property": ["r²SCAN relaxation in a fixed cell for the elastic constants, 9 runs (12 atoms, 96 k-points): from 6 s (1 step) to 37 s (5 steps) on 16 vCPUs (Intel Xeon), summing to 2.4 min."]}}